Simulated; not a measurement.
{"formula": "Ho5S7", "space_group": "C2/m", "property": "optical response and colour of a metal", "method": {"name": "r²SCAN", "program": "our DFT code", "known_error": "In our tests on 21 metals, its reflectance near 633 nm missed the measured one by 4 percentage points in the median, but by 19 to 28 in copper, TiN and AuAl₂, and in an earlier test by 38 in VN."}, "notes": ["The spectrum is that of independent particles, without local fields or spin–orbit coupling. The free electrons' damping isn't calculated, but taken as 0.1 eV. The transitions between bands are smeared by 0.1 eV, and their lifetimes, which would smooth peaks and dips, are left out.", "A reflectance is a flat surface's at normal incidence, and the colour is that of its mirror reflection in daylight. They and ε are means over polarisations. The film is free-standing and has that mean ε, and the sunlight is AM1.5G. The sphere is far smaller than the wavelength, and a value for a range is a mean over photon energy. The dip is the lowest clear local minimum from 390 to 750 nm, and its place is only rough.", "The 4f electrons of Ho are held in the core, so every transition from or to them is missing.", "The lowest plasmon is taken as the first energy at which ε₁ rises through zero with an ε₂ under 2, or under 5 if that zero is sharp. The strongest peak of energy loss can lie far higher.", "The remaining notes are on the crystal's structure and ground state.", "Ho is calculated as trivalent, with its 4f electrons held in the core, so their moment and levels are left out. Its PAW file is pslibrary's, regenerated with an added f projector that was set by agreement with VASP."], "values": {"unscreened_plasma_energy_of_free_electrons_eV": 2.23, "least_unscreened_plasma_energy_over_polarisations_eV": 0.98, "polarisation_of_plasmon_and_onset": "in the direction in which the crystal conducts best", "lowest_plasmon_eV": 1.27, "interband_onset_eV": null, "width_of_clear_window_above_plasmon_eV": 0.21, "reflectance_percent": {"450 nm": 19, "550 nm": 15, "633 nm": 14, "650 nm": 14}, "permittivity_at_633_nm": {"ε1": 4.2, "ε2": 1.4}, "dip_in_reflectance": {"wavelength_nm": 600, "reflectance_percent": 14}, "interband_ε2": {"0.5 eV": 1.3, "0.75 eV": 3.7, "1 eV": 4.4, "1.25 eV": 3.4, "1.5 eV": 2.8, "2 eV": 1.2, "3 eV": 0.46, "5 eV": 8.4}, "colour_CIELAB": {"L*": 46, "a*": 1, "b*": -9, "C*": 9}, "sunlight_absorbed_by_an_opaque_piece_percent": 77, "daylight_through_a_10_nm_film_percent": 87, "width_of_hyperbolic_range_eV": 0.6, "absorption_of_a_small_sphere_in_water_um2_per_um3": {"400 to 700 nm": 2.7, "700 to 1350 nm": 11}, "mean_interband_ε2_from_800_to_2500_nm": 3.3}, "structure": {"cell": {"a": 12.746, "b": 3.776, "c": 11.529, "beta": 104.6}, "sites": [["Ho", "2a", 0, 0, 0], ["Ho", "4i", 0.1117, 0, 0.4214], ["Ho", "4i", 0.2999, 0, 0.1876], ["S", "2d", 0, 0.5, 0.5], ["S", "4i", 0.0416, 0, 0.7851], ["S", "4i", 0.2592, 0, 0.6471], ["S", "4i", 0.3411, 0, 0.9486]], "relaxed_in": "r²SCAN", "starting_structure": "a calculated one from the Materials Project"}, "ground_state": {"method": "r²SCAN", "program": "our DFT code", "energy_above_hull_meV_per_atom": 3, "magnetic_order_without_4f_moments": "none"}, "notes_on_the_results": {"notes": ["The free electrons' plasma energy is 2.23 eV (3.4 along b, 1.6 at 10° from a and 1.0 nearly perpendicular to the ab plane). The plasmon is given for light polarised in the direction in which the crystal conducts best. With the transitions between bands, the lowest plasmon lies at 1.27 eV, where that polarisation's ε₁ rises through zero and ε₂, with the free electrons' part, is 1.3.", "Up to 8 eV, the mean ε₂ of the transitions between bands has local peaks of 4.3 at 1.0 eV, 8.4 at 4.8 eV and 8.6 at 6.0 eV. For light polarised in the direction in which the crystal conducts best, the ε₂ of the transitions between bands is already over 1 at 0.3 eV, the lowest energy that is looked at, so no onset is given. But it falls under 1 higher up. Counting only energies below 5 eV, it stays there longest from 2.00 eV, and that stretch ends at 3.26 eV. It stays under 1 from the plasmon up to 1.47 eV, which is a clear window of 0.21 eV.", "At 633 nm, depending on the polarisation, the reflectance runs from 11 to 17%, a contrast of 7 points by the unrounded values.", "Between 0.5 and 5 eV, a small sphere of it in water absorbs with its most prominent peak at 1.03 eV, where its cross-section for each volume is 29 μm² per μm³ and ε is −3.6 + 1.5i for the polarisation that absorbs most. The sphere's plasmon needs ε₁ near −3.5 and a small ε₂.", "From 0.39 eV to 0.99 eV the crystal is hyperbolic: ε₁ is negative for one polarisation and positive for another, and in both larger in size than ε₂. The loss matters least at 0.52 eV, where ε is −35 + 8.4i along b and 8.4 + 2.6i at 38° from c. Its lower end is set by the positive ε₁, and just beyond it ε is 2.5 + 3.1i at 40° from c. Its upper end is set by the positive ε₁, and just beyond it ε is 9.5 + 9.6i at 3° from a."]}, "run_times": {"this_property": ["Our DFT code, r²SCAN single point with independent-particle optics (12 atoms, 225 k-points, 101 empty bands): 7.4 min on 16 vCPUs (AMD EPYC)."]}}